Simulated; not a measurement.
{"formula": "K2Gd2Sb2Se9", "space_group": "C2/m", "property": "orbital make-up of the electronic states", "method": {"name": "r²SCAN+rVV10, with Löwdin's projections of the states", "program": "our DFT code", "known_error": "In our tests on 61 crystals, our DFT code and VASP agreed within 0.05 eV on a centre and 1 point on a share nine times in ten, but another choice of orbitals often changes a share by 10 to 60% of itself, and typically moves a centre by 0.1 eV, or by 0.3 for an early metal's d and 0.7 for a metal's p."}, "notes": ["Our DFT code projects the states on free atoms' orbitals, made orthogonal by Löwdin's method, and our own script averages over energy, so counts and shares are approximate.", "A shell's centre is the mean energy of the middle 80% of its filled states, over all its element's atoms, and its marks are the means around their 10% and 90% points. Its count includes its share of the bonds, so a formally empty shell has one too.", "r²SCAN puts Gd's filled 4f states about 3 eV too high, and its empty ones too low.", "Energies are from the valence-band top, and states are counted down to −12 eV, or −17 for K 3p, Gd 5d, Sb 5s, Sb 5p and Se 4p. A shell may have gaps between its marks, so its centre is a mean and needn't be a level. Weight in a distant band can pull a mark far out, and the centre too.", "The shares of the highest filled and the lowest empty state are means over any states that are degenerate with them. Those within 0.3 eV can differ, since a flatter band nearby can outweigh that state.", "The rest of the states lies in shells that aren't named, such as most elements' outer s, or in no orbital, as between the atoms. Most metals' empty p shells aren't projected on, so their neighbours' counts and shares take in part of that weight.", "The d shell of Gd is wide enough to take in part of the neighbours' states, so its weight in the filled states can be too high.", "These states are calculated without spin–orbit coupling, which would split Gd 4f, Sb 5p and Se 4p.", "The remaining notes are on the crystal's structure and ground state.", "Without spin–orbit coupling, a narrow gap in r²SCAN+rVV10 of a compound of Sb, Te, Hg or Tl can be too wide as well as too narrow.", "r²SCAN+rVV10 can choose the wrong magnetic order, or give one to a crystal that really has none."], "values": {"filled_shells": {"K 3p": {"electrons_per_atom": 6.0, "centre_eV": -13.55, "lower_mark_eV": -13.7, "upper_mark_eV": -13.3}, "Gd 5d": {"electrons_per_atom": 1.9, "centre_eV": null, "lower_mark_eV": null, "upper_mark_eV": -1.0}, "Gd 4f": {"electrons_per_atom": 7.1, "centre_eV": -4.85, "lower_mark_eV": -4.9, "upper_mark_eV": -4.7}, "Sb 5s": {"electrons_per_atom": 1.8, "centre_eV": -8.52, "lower_mark_eV": -13.4, "upper_mark_eV": -1.6}, "Sb 5p": {"electrons_per_atom": 2.5, "centre_eV": null, "lower_mark_eV": null, "upper_mark_eV": -1.3}, "Se 4p": {"electrons_per_atom": 4.5, "centre_eV": -2.44, "lower_mark_eV": -4.8, "upper_mark_eV": -0.8}}, "shares_within_0.3_eV_of_the_valence_band_top_percent": {"Se 4p": 78, "Sb 5s": 10, "Sb 5p": 5, "Gd 5d": 2, "Gd 4f": 1, "the rest": 3}, "shares_within_0.3_eV_of_the_conduction_band_bottom_percent": {"Se 4p": 59, "Sb 5p": 21, "Gd 5d": 4, "Sb 5s": 4, "Gd 4f": 2, "the rest": 11}, "shares_of_the_highest_filled_state_percent": {"Se 4p": 78, "Sb 5s": 13, "Sb 5p": 4, "Gd 4f": 1, "Gd 5d": 1, "the rest": 3}, "shares_of_the_lowest_empty_state_percent": {"Se 4p": 60, "Sb 5p": 21, "Sb 5s": 4, "Gd 4f": 3, "Gd 5d": 1, "the rest": 12}}, "structure": {"cell": {"a": 22.82, "b": 8.374, "c": 20.846, "beta": 123.08}, "sites": [["K", "8j", 0.113, 0.2503, 0.4425], ["K", "8j", 0.1711, 0.2477, 0.058], ["Gd", "8j", 0.0898, 0.2507, 0.7984], ["Gd", "8j", 0.2084, 0.2508, 0.2985], ["Sb", "4i", 0.0312, 0, 0.1081], ["Sb", "4i", 0.0757, 0, 0.6086], ["Sb", "4i", 0.4022, 0, 0.3648], ["Sb", "4i", 0.4611, 0, 0.8644], ["Se", "4g", 0, 0.2282, 0], ["Se", "4h", 0, 0.228, 0.5], ["Se", "4i", 0.0091, 0, 0.679], ["Se", "4i", 0.1082, 0, 0.9073], ["Se", "4i", 0.1675, 0, 0.178], ["Se", "4i", 0.1776, 0, 0.3739], ["Se", "4i", 0.1959, 0, 0.8756], ["Se", "4i", 0.1981, 0, 0.5906], ["Se", "4i", 0.2979, 0, 0.4123], ["Se", "4i", 0.3056, 0, 0.1234], ["Se", "4i", 0.3166, 0, 0.6213], ["Se", "4i", 0.3289, 0, 0.8188], ["Se", "4i", 0.3876, 0, 0.0851], ["Se", "4i", 0.4888, 0, 0.32], ["Se", "8j", 0.0528, 0.2574, 0.2214], ["Se", "8j", 0.1688, 0.2571, 0.7214]], "relaxed_in": "r²SCAN+rVV10", "starting_structure": "a measured one from the Crystallography Open Database"}, "ground_state": {"method": "r²SCAN+rVV10", "program": "our DFT code", "energy_above_hull_meV_per_atom": 0, "magnetic_order": "ferrimagnetic"}, "notes_on_the_results": {"notes": ["Part of Gd 5d lies far down, among the s bands, which pull its lower mark down to −12.4 eV, and can pull its centre too, which comes out at −3.39 eV, so neither is given as a value.", "Part of Sb 5p lies far down, among the s bands, which pull its lower mark down to −11.1 eV, and can pull its centre too, which comes out at −4.09 eV, so neither is given as a value.", "The highest energy at which K 3p holds most of the states is −13.30 eV, with no empty range between that and the next filled states.", "The remaining notes are on the crystal's structure and ground state.", "Its opposed Gd moments are equal, as in an antiferromagnet, and it counts as ferrimagnetic only because no symmetry relates their sites."]}, "run_times": {"this_property": ["Our DFT code, r²SCAN+rVV10 single point with density of states (60 atoms, 4×4×4 k-mesh, 8×8×8 k-mesh for the density of states, spin-polarised): 68 min on 32 vCPUs (Intel Xeon)."]}}